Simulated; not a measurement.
{"formula": "LiFe(SeO4)Cl", "space_group": "P2_1/m", "property": "electric field gradients and quadrupole couplings", "method": {"name": "r²SCAN+U (U = 2.5 eV on Fe)", "program": "dft", "known_error": "In our tests on 74 crystals, none a known magnet or with a U, 83 quadrupole couplings lay typically 10% from the measured ones, but small ones can be far off, and in four salts with nearly degenerate d orbitals Fe's Mössbauer splittings were mostly 1.6 to 3 times too large."}, "notes": ["The gradients are for atoms at rest. Vzz is the tensor's principal value of largest size. A coupling is the size of eQVzz/h, for the isotope's tabulated quadrupole moment Q (Stone, IAEA, INDC(NDS)-0833, 2021). A site's number counts its element's sites in the structure's order.", "The gradients are those of the magnetic state, whose order, uneven filling of the orbitals or slight distortion can give a site a gradient or an asymmetry that the structure's symmetry forbids. Where it makes a site's atoms differ, the largest is given. An NQR line leaves out the hyperfine field of that order, which would split it.", "The remaining notes are on the crystal's structure and ground state.", "In our tests on oxides, the gap in r²SCAN with a U missed measured ones by 0.5 eV on average, and was about as often too wide as too narrow.", "r²SCAN+U can choose the wrong magnetic order, or give one to a crystal that really has none."], "caution": "The crystal's structure or ground state is in some doubt; see the notes after the results.", "structure": {"cell": {"a": 4.991, "b": 6.813, "c": 6.73, "beta": 91.08}, "sites": [["Li", "2a", 0, 0, 0], ["Fe", "2e", 0.3576, 0.25, 0.2635], ["Se", "2e", 0.5027, 0.25, 0.7658], ["Cl", "2e", 0.8421, 0.25, 0.242], ["O", "2e", 0.2774, 0.25, 0.9459], ["O", "2e", 0.3262, 0.25, 0.5592], ["O", "4f", 0.3016, 0.5562, 0.2142]], "relaxed_in": "r²SCAN+U (U = 2.5 eV on Fe)", "starting_structure": "a calculated one from the Open Quantum Materials Database"}, "values": {"sites": {"Li": {"Vzz_1e21_V_per_m2": -0.088, "asymmetry": 0.57, "isotope": "7Li", "quadrupole_coupling_size_MHz": 0.085, "highest_NQR_line_MHz": 0.045}, "Fe": {"Vzz_1e21_V_per_m2": 17.5, "asymmetry": 0.24}, "Se": {"Vzz_1e21_V_per_m2": 2.16, "asymmetry": 0.57}, "Cl": {"Vzz_1e21_V_per_m2": 9.67, "asymmetry": 0.08, "Vzz_axis": "towards a neighbouring Fe", "isotope": "35Cl", "quadrupole_coupling_size_MHz": 19.1, "highest_NQR_line_MHz": 9.56}, "O1": {"Vzz_1e21_V_per_m2": 17.2, "asymmetry": 0.11, "isotope": "17O", "quadrupole_coupling_size_MHz": 10.7, "highest_NQR_line_MHz": 3.19}, "O2": {"Vzz_1e21_V_per_m2": 17.9, "asymmetry": 0.07, "isotope": "17O", "quadrupole_coupling_size_MHz": 11.1, "highest_NQR_line_MHz": 3.32}, "O3": {"Vzz_1e21_V_per_m2": 17.9, "asymmetry": 0.14, "isotope": "17O", "quadrupole_coupling_size_MHz": 11.1, "highest_NQR_line_MHz": 3.3}}}, "ground_state": {"method": "r²SCAN+U", "program": "dft", "energy_above_hull_meV_per_atom": 67, "magnetic_order": "antiferromagnetic"}, "notes_on_the_results": {"notes": ["By Löwdin's projections, Cl's p orbital along the axis of Vzz holds 1.81 electrons, and the two across it 1.94 each on average. These counts move charge from anions to cations, so they compare only between sites with like neighbours, and to about 0.03 electron. In our tests an imbalance of under 0.2 electron followed the gradient poorly.", "The remaining notes are on the crystal's structure and ground state.", "The electrons with a U may settle in several states, and this is the lowest that a search found in this cell."]}, "run_times": {"this_property": ["r²SCAN+U single point with electric field gradients (32 atoms, 90 k-points, spin-polarised): 52 s on 16 vCPUs (Intel Xeon).", "r²SCAN+U single point (32 atoms, 90 k-points, spin-polarised): 87 s on 16 vCPUs (Intel Xeon).", "Together these used 37 vCPU-minutes."]}}